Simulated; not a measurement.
{"kind": "a ferroelectric domain wall in a random alloy", "material": "Al₀.₉₅₄B₀.₀₄₆N", "phase": "wurtzite (P6₃mc), whose non-polar parent has flat hexagonal layers. That phase is assumed, and needn't be the stable one, nor switch in practice", "condition": "on its own relaxed lattice", "wall": "180° wall on (21-30), an IDB* with a kink every 2½ cells, whose step moves those kinks", "method": "Plane-wave PAW DFT at 0 K, with no applied field and no zero-point energy, in the DFT code, whose builds are named with the runs below. The main method is r²SCAN+rVV10, on whose forces the structures were relaxed. The periodic cell has 216 sites and two walls, and is 27 Å long. It holds one random arrangement (number 3), with the guests spread evenly over the planes, and its lattice is the single domain's, relaxed in the host's shape. The wall's energy is the mean of four walls, from two cells in which the domains have changed places, so that the alloy's local preference for either domain cancels. One wall was then put at four places, 1.0 Å apart, which climbing elastic bands join. The learned potential PET-MAD proposed starts and steps. It relaxed 6 shaken copies of each single domain, 11 of each place of the wall and several starting paths for each band, and DFT tried the lowest. A copy of a single domain in which a row had reversed wasn't counted, though in a rich alloy one can be lower. The values in r²SCAN, PBEsol, LDA and HSE06 are single points on the main method's structures, stretched as each one's lattice of the pure host is, which tend to agree better than separate relaxations would. In a rich alloy the pure host's stretch leaves the other methods under stress. The DFT code's energies are on a shifted 2×2×1 k-mesh, at a cutoff of 540 eV (510 in HSE06). Its search for lower electronic states was on for each of those points, which were closed shells, without spin. Each step reverses only two columns, so its barrier goes by the few cations in those, and no mean is given.", "numerical_checks": "One arrangement in a small cell is only a sample. Along one series of AlScN the wall's energy strayed from a smooth trend by up to about 20%. Barriers hold only for the cell that is named, since in AlN eight lone defects' effects on one changed by 100% of their mean size, on average, in a cell of twice the area.", "series": ["The 180° wall on (21-30), an IDB* with a kink every 2½ cells, whose step moves those kinks, in AlN alloyed with B, in arrangement 3, changing the share of its Al that is replaced", "The 180° wall on (21-30), an IDB* with a kink every 2½ cells, whose step moves those kinks, in AlN with about 4% of its Al replaced, in arrangement 3, changing the guests"], "lab_check": "No measured barrier or binding energy was found, nor any directly measured wall energy, so those are unchecked. The main method met five of six marks on walls' structure and gap, which were set beforehand. At GaN's (10-10) wall one domain's Ga layers lie 7.5 pm along c from the other's N layers, against a measured 8 ± 1 (7% less), and the wall expands by 4.7 pm, against 0 ± 4, which is the miss (1.7% of the planes' spacing; Labat et al., doi:10.1021/acsnano.5b03857). That plane is lower than (11-20), as is seen. The gap there is unchanged within 0.4%, where luminescence suggests a fall of 0.55% (arXiv:1607.04036). That met its mark only barely, so small changes of a gap shouldn't be trusted. In GaN with 31% Sc, the steps between facing columns are 2% larger for the metals, and 15% smaller for N, than those imaged in a film that its authors modelled at that share (arXiv:2312.08645).", "wall_energy_mJ_per_m2": {"r²SCAN+rVV10": 296, "r²SCAN": 281, "PBEsol": 293, "LDA": 310, "HSE06": 287}, "agreement": "The methods agree on the sign of the wall's energy, and span 9% of the largest value.", "frame": "The wall lies in the xy plane, with the domain A above it and B below, and a step moves it upwards, so that B grows. From the non-polar parent, A's cations are shifted against its anions towards +x, and B's towards −x, and at a 90° wall both towards +z as well. A row is a line of atoms along x.", "steps": [{"band": 1, "cations_in_the_rows_that_reverse": {"Al": 4}, "barrier_upwards_and_downwards_eV": {"r²SCAN+rVV10": [1.005, 0.95], "r²SCAN": [1.007, 0.952], "PBEsol": [0.921, 0.867], "LDA": [0.956, 0.901], "HSE06": [0.991, 0.935]}}, {"band": 2, "cations_in_the_rows_that_reverse": {"Al": 4}, "barrier_upwards_and_downwards_eV": {"r²SCAN+rVV10": [0.97, 0.918], "r²SCAN": [0.975, 0.913], "PBEsol": [0.884, 0.859], "LDA": [0.918, 0.899], "HSE06": [0.956, 0.905]}}, {"band": 3, "cations_in_the_rows_that_reverse": {"Al": 4}, "barrier_upwards_and_downwards_eV": {"r²SCAN+rVV10": [1.016, 1.017], "r²SCAN": [1.02, 1.021], "PBEsol": [0.925, 0.926], "LDA": [0.961, 0.961], "HSE06": [1.0, 1.001]}}], "in_r²SCAN+rVV10": {"lattice_Å": {"a": 3.08, "c": 4.937}, "shift_between_the_domains_as_a_share_of_the_pure_host's": 0.995, "wall's_area_in_the_cell_Å2": 80.5, "pure_host's_wall_energy_mJ_per_m2": 292, "bonds_and_charges": {"about": "An ion's neighbours are the counter-ions within 1.27 times the mean of its three shortest bonds.", "in_a_single_domain": {"Al": {"ions_by_number_of_neighbours": {"4": 103}, "shortest_mean_longest_bond_Å": [1.849, 1.886, 1.946], "least_and_most_Bader_charge": [2.49, 2.5]}, "N": {"least_and_most_Bader_charge": [-2.51, -2.4]}, "B": {"ions_by_number_of_neighbours": {"4": 5}, "shortest_mean_longest_bond_Å": [1.637, 1.667, 1.702], "least_and_most_Bader_charge": [2.19, 2.2]}}, "within_2.9_Å_of_the_walls": {"Al": {"ions_by_number_of_neighbours": {"4": 46}, "shortest_mean_longest_bond_Å": [1.83, 1.88, 1.954], "least_and_most_Bader_charge": [2.49, 2.51]}, "N": {"least_and_most_Bader_charge": [-2.51, -2.4]}, "B": {"ions_by_number_of_neighbours": {"4": 2}, "shortest_mean_longest_bond_Å": [1.634, 1.661, 1.724], "least_and_most_Bader_charge": [2.19, 2.2]}}}}, "gap_on_the_k-mesh,_which_misses_Γ,_in_a_single_domain_and_with_the_walls_eV": {"r²SCAN+rVV10": [5.68, 5.55], "HSE06": [6.43, 6.31]}, "structure_in_r²SCAN+rVV10": {"about": "The atoms within 2.9 Å of the plane where the domains were joined, in Å.", "cell": [[9.873, 0.0, 0.0], [0.0, 8.149, 0.0], [-0.025, 2.895, 27.295]], "atoms": ["Al -0.383 2.318 -2.697", "N 2.544 2.194 -2.527", "Al 4.455 2.299 -2.649", "N 7.604 2.322 -2.694", "Al 2.030 4.035 -2.321", "N 0.157 4.074 -2.369", "Al 6.971 4.059 -2.362", "N 5.079 4.056 -2.378", "Al -0.384 7.581 -1.693", "N 2.550 7.780 -1.648", "Al 4.457 7.633 -1.665", "N 7.609 7.583 -1.695", "B 1.969 1.146 -1.391", "N 0.336 1.141 -1.422", "Al 7.001 1.156 -1.382", "N 5.126 1.167 -1.370", "Al -0.410 4.689 -0.707", "N 2.624 4.718 -0.702", "Al 4.532 4.705 -0.709", "N 7.550 4.671 -0.698", "Al 2.052 6.453 -0.373", "N 0.149 6.409 -0.359", "Al 7.006 6.407 -0.374", "N 5.085 6.434 -0.375", "Al 0.317 1.745 0.350", "N 2.207 1.689 0.228", "Al 5.197 1.764 0.388", "N 7.116 1.745 0.390", "Al 2.725 3.449 0.684", "N -0.281 3.467 0.706", "Al 7.676 3.463 0.733", "N 4.635 3.490 0.714", "Al 0.254 6.992 1.413", "N 2.161 6.983 1.403", "Al 5.200 7.000 1.406", "N 7.118 6.991 1.402", "Al 2.747 0.557 1.690", "N -0.287 0.599 1.713", "Al 7.692 0.585 1.719", "N 4.617 0.586 1.707", "Al 0.280 4.060 2.384", "N 2.165 4.042 2.396", "Al 5.212 4.075 2.385", "N 7.101 4.071 2.405", "Al 2.745 5.843 2.735", "N -0.298 5.812 2.744", "Al 7.679 5.822 2.738", "N 4.619 5.817 2.718"]}, "run_times": ["r²SCAN+rVV10 relaxation of the unit cell, with starts or steps proposed by the learned potential PET-MAD, and its Berry phases (4 atoms): 26 s on 8 vCPUs (AMD EPYC).", "r²SCAN+rVV10 relaxations and elastic bands of a clean wall in the DFT code, with starts or steps proposed by the learned potential PET-MAD (108 atoms): 710 s on 8 vCPUs (AMD EPYC).", "r²SCAN+rVV10 single points, with a search for lower electronic states (108 atoms): 142 s on 8 vCPUs (AMD EPYC).", "r²SCAN+rVV10 relaxations of the alloy's two single domains, in the DFT code, with starts or steps proposed by the learned potential PET-MAD (216 atoms): 207 s on 16 vCPUs (AMD EPYC).", "r²SCAN+rVV10 relaxations of the alloy with the wall at one place, in the DFT code, with starts or steps proposed by the learned potential PET-MAD, 5 runs (216 atoms): 109 to 328 s each on 16 vCPUs (AMD EPYC, Intel Xeon).", "r²SCAN+rVV10 elastic bands of one step of the wall, in the DFT code, with starts or steps proposed by the learned potential PET-MAD, 3 runs (216 atoms): 628 to 1,079 s each on 16 vCPUs (AMD EPYC, Intel Xeon).", "r²SCAN+rVV10 single points, with a search for lower electronic states (216 atoms): 739 s on 16 vCPUs (Intel Xeon).", "r²SCAN relaxation of the unit cell, with starts or steps proposed by the learned potential PET-MAD, and its Berry phases (4 atoms): 22 s on 8 vCPUs (AMD EPYC).", "r²SCAN single points, with a search for lower electronic states (216 atoms): 270 s on 16 vCPUs (AMD EPYC).", "PBEsol relaxation of the unit cell, with starts or steps proposed by the learned potential PET-MAD, and its Berry phases (4 atoms): 20 s on 8 vCPUs (AMD EPYC).", "PBEsol single points, with a search for lower electronic states (216 atoms): 159 s on 16 vCPUs (AMD EPYC).", "LDA relaxation of the unit cell, with starts or steps proposed by the learned potential PET-MAD, and its Berry phases (4 atoms): 17 s on 8 vCPUs (AMD EPYC).", "LDA single points, with a search for lower electronic states (216 atoms): 255 s on 16 vCPUs (AMD EPYC).", "HSE06 relaxation of the unit cell, with starts or steps proposed by the learned potential PET-MAD (4 atoms): 19 s on 8 vCPUs (AMD EPYC).", "HSE06 single points, with a search for lower electronic states (216 atoms): 3,803 s on 16 vCPUs (AMD EPYC)."]}